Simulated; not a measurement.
{"formula": "K2NaSbSe4", "space_group": "I-42m", "property": "relaxed structure and formation energy", "method": {"name": "r²SCAN+rVV10", "program": "dft"}, "notes": ["A learned potential took the relaxation's first steps, and DFT finished it. No distortion of lower symmetry was looked for, except any that an order of spins or orbitals brings, so the crystal may be unstable against one.", "The values with spin–orbit coupling rest on a further run, with no atom moved. All the others leave it out.", "The hull is built from a list of measured and predicted phases of these elements, in the same method. Most of those were relaxed by a learned potential and then loosely by DFT, which in a few left the potential's cell as it was.", "Our list of phases has no other structure of this formula, so none was compared.", "The gap in r²SCAN+rVV10 is typically 20 to 30% too narrow, by our tests."], "values": {"formation_energy_eV_per_atom": -0.987, "energy_above_hull_meV_per_atom": 0, "cohesive_energy_eV_per_atom": 3.06, "band_gap_eV": 1.66, "gap_is_direct": true, "least_direct_gap_eV": 1.66, "density_g_per_cm3": 3.85, "volume_Å3_per_atom": 29.08, "magnetic_order": "none", "formation_energy_with_spin_orbit_eV_per_atom": -0.986, "band_gap_with_spin_orbit_eV": 1.61, "least_direct_gap_with_spin_orbit_eV": 1.61, "dimensions_of_bonding": 3, "is_polar": false, "nearest_neighbours_Å": {"Sb–Se": 2.5, "Na–Se": 2.94, "K–Se": 3.3}, "neighbours": {"K": "8 Se (4 at 3.30 and 4 at 3.64 Å) and 2 K at 3.65 Å", "Na": "4 Se at 2.94 Å [NaSe₄, with angles of 86 and 122°]", "Sb": "4 Se at 2.50 Å [SbSe₄ tetrahedron]", "Se": "1 Sb at 2.50 Å, 1 Na at 2.94 Å and 4 K (2 at 3.30 and 2 at 3.64 Å)"}, "shortest_distances_of_other_pairs_Å": {"Na–Sb": 3.65, "K–Na": 3.99, "K–Sb": 3.99}, "lowest_mixture_of_other_formulas": [{"formula": "K3SbSe4", "space_group": "R3c", "share_of_atoms": 0.667, "formation_energy_eV_per_atom": -1.027, "structure_is_from": "the Materials Project"}, {"formula": "Na3SbSe4", "space_group": "I-43m", "share_of_atoms": 0.333, "formation_energy_eV_per_atom": -0.875, "structure_is_from": "the Materials Project"}], "energy_above_that_mixture_meV_per_atom": -11}, "structure": {"cell": {"a": 7.982, "c": 7.302}, "sites": [["K", "4c", 0, 0.5, 0], ["Na", "2a", 0, 0, 0], ["Sb", "2b", 0, 0, 0.5], ["Se", "8i", 0.1773, 0.1773, 0.2946]], "relaxed_in": "r²SCAN+rVV10", "before_relaxation": {"source": "a guess, made by putting other elements into another crystal's structure, and relaxing or resizing it with learned potentials", "space_group": "I-42m", "cell": {"a": 8.067, "c": 7.377}, "sites": [["K", "4c", 0, 0.5, 0], ["Na", "2a", 0, 0, 0], ["Sb", "2b", 0, 0, 0.5], ["Se", "8i", 0.1755, 0.1755, 0.2954]]}}, "notes_on_the_results": {"notes": ["Through its 4 Se, Na shares edges with 2 Sb. Through its 4 Se, Sb shares edges with 2 Na. That count leaves out K.", "The formation energy is relative to bcc K, bcc Na, rhombohedral Sb and trigonal Se.", "The relaxed crystal is itself among the listed phases, one built by analogy with a form of K₂NaSbS₄.", "No moments survive from a start with parallel spins.", "The band gap is direct, at the zone-boundary point k = (1, 0, 0). Here k is in the reciprocal axes of the conventional cell."], "on_the_method": {"known_error": "On compounds with a large volume per atom in our tests, it missed measured formation enthalpies by 0.06 eV per atom and volumes by 1.7% on average. Its competing phases and elements may have used any of our builds. Put on one zero, their energies agreed within 0.13 meV per atom in nine of ten, but about one magnetic run in fifty ended in another state."}}, "run_times": {"relaxation_and_ground_state": ["The learned potential PET-MAD, first guess at the structure, which DFT may not use (8 atoms): 8 s on 4 vCPUs (AMD EPYC).", "r²SCAN+rVV10 single point, 3 runs (8 atoms): from 7 s (3×3×3 k-mesh) to 11 s (192 k-points) on 4 vCPUs (AMD EPYC), summing to 29 s.", "r²SCAN+rVV10 relaxation (8 atoms, 45 k-points, 5 steps): 12 s on 4 vCPUs (AMD EPYC).", "r²SCAN+rVV10 single point with band energies, 2 runs (8 atoms, 45 k-points): 8 s (bands at 3 k-points) and 13 s (bands at 34 k-points) on 4 vCPUs (AMD EPYC).", "r²SCAN+rVV10+SOC single point with band energies (8 atoms, 3×3×3 k-mesh, bands at 7 k-points): 16 s on 4 vCPUs (AMD EPYC).", "Together these used 5.7 vCPU-minutes."]}}